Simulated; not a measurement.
{"formula": "BaSrYNbO6", "space_group": "P-1", "property": "Bader charges", "method": {"name": "r²SCAN, with Bader's analysis of the density", "program": "our DFT code", "known_error": "In our tests on over 100 crystals, our DFT code's and VASP's mean charges of an element differed by 0.01 e in the median, and by about 0.3 e at most, in perchlorates, where our DFT code's match a calculation with all the electrons."}, "notes": ["A Bader charge is not an oxidation state: in a salt it's usually smaller, and in an alloy it also counts how the atoms share the space.", "Our own script averages the atoms' charges, and gives any maximum of the density on a bond between two like atoms of a non-metal or metalloid to those atoms.", "The remaining notes are on the crystal's structure and ground state.", "In a wide-gap oxide of Ti, V, Nb, Ta, Mo or W, the gap in r²SCAN is typically 0 to 15% below the measured edge of absorption, by our tests."], "structure": {"cell": {"a": 5.917, "b": 5.917, "c": 8.355, "alpha": 89.8, "beta": 89.9, "gamma": 89.63}, "sites": [["Ba", "2i", 0.0051, 0.5111, 0.2501], ["Sr", "2i", 0.5017, 0.0177, 0.2496], ["Y", "1a", 0, 0, 0], ["Y", "1h", 0.5, 0.5, 0.5], ["Nb", "1b", 0, 0, 0.5], ["Nb", "1e", 0.5, 0.5, 0], ["O", "2i", 0.0631, 0.9779, 0.7351], ["O", "2i", 0.2118, 0.2596, 0.4852], ["O", "2i", 0.2386, 0.2904, 0.0116], ["O", "2i", 0.2621, 0.7925, 0.4565], ["O", "2i", 0.2964, 0.7661, 0.0425], ["O", "2i", 0.4539, 0.5432, 0.7648]], "relaxed_in": "r²SCAN", "starting_structure": "a calculated one from the Alexandria database"}, "values": {"mean_charges_e": {"Ba": 1.57, "Sr": 1.64, "Y": 2.21, "Nb": 2.87, "O": -1.38}, "mean_basin_volumes_Å3": {"Ba": 22.2, "Sr": 17.3, "Y": 12.0, "Nb": 8.8, "O": 14.3}}, "ground_state": {"method": "r²SCAN", "program": "our DFT code", "energy_above_hull_meV_per_atom": 13, "magnetic_order": "none"}, "run_times": {"this_property": ["Our DFT code, r²SCAN single point with Bader charges (20 atoms, 150 k-points): 22 s on 16 vCPUs (AMD EPYC)."]}}